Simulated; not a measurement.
{"formula": "WMoTe2Se2", "space_group": "P-6m2", "property": "refractive index and optical absorption", "method": {"name": "r²SCAN+rVV10 by independent particles, moved to HSE06's gap, without excitons, local fields, phonons or spin–orbit coupling", "program": "dft", "known_error": "In our tests on 54 crystals with direct gaps over 1.2 eV, it missed the refractive index measured below the gap by 3% on average, while Abbe numbers were about a quarter too high, and absorption near the edge was often only half the measured."}, "notes": ["Local fields would lower the index and the absorption most for light polarised perpendicular to its layers. In our tests on four layered semiconductors, that index less the one within the layers was 0.2 to 0.6 too high, so a large birefringence may be half the real one, and a small one many times too small or of the wrong sign. If p, d or f levels of W and Te form a band edge, spin–orbit coupling mixes them, which can brighten a weak or forbidden transition, though not one that parity forbids, and can shrink the spread between polarisations.", "The onsets share the error of HSE06's gap. In our tests on 150 semiconductors to which it gave 1 to 4 eV, HSE06 missed the measured gap by 0.3 eV on average, and was up to about 1 eV too narrow in ionic ones.", "The remaining notes are on the crystal's structure and ground state.", "Without spin–orbit coupling, a narrow gap in r²SCAN+rVV10 of a compound of Sb, Te, Hg or Tl can be too wide as well as too narrow.", "With spin–orbit coupling a gap in r²SCAN+rVV10 is usually too narrow, so it needn't be nearer the real one than the gap without."], "caution": "Some of these results are doubtful; see the notes after them.", "structure": {"cell": {"a": 3.412, "c": 13.708}, "sites": [["W", "1a", 0, 0, 0], ["Mo", "1d", "1/3", "2/3", 0.5], ["Te", "2g", 0, 0, 0.3655], ["Se", "2h", "1/3", "2/3", 0.1187]], "relaxed_in": "r²SCAN+rVV10", "starting_structure": "a calculated one from the Alexandria database"}, "values": {"refractive_index_at_long_wavelengths": 3.74, "electronic_permittivity": 14.0, "refractive_index_at_589_nm": 4.18, "refractive_index_at_589_nm_by_polarisation": {"across c": 4.48, "along c": 3.65}, "birefringence_at_long_wavelengths": 0.788, "birefringence_at_589_nm": 0.835, "abbe_number": null, "onset_of_direct_absorption_at_1_per_μm_eV": 1.61, "onset_above_band_gap_eV": 0.55, "onset_of_direct_absorption_at_10_per_μm_eV": 1.72, "direct_absorption_at_589_nm_per_μm": 26, "efficiency_of_an_ideal_solar_cell_0.5_μm_thick_by_direct_absorption_percent": 19.4}, "ground_state": {"method": "r²SCAN+rVV10", "program": "dft", "energy_above_hull_meV_per_atom": 35, "magnetic_order": "none"}, "notes_on_the_results": {"notes": ["Every transition is moved up by 0.29 eV, which makes the least direct gap 1.06 eV, as in HSE06. That is also its band gap.", "The transition across r²SCAN+rVV10's least direct gap, at K, is weak: its Kane energy 2|p|²/m is 0.06 eV, as a mean over polarisations (0.10 across c and 0.00 along c). The first transition at that point whose mean Kane energy is 1 eV or more lies 0.57 eV higher.", "Direct absorption that is under 1 per μm, but can still matter in a thick piece, begins at the least direct gap of 1.06 eV.", "Some polarisation reaches 1 per μm at 1.60 eV, and at 1.85 eV all of them do, a spread of 0.25 eV. By axis, it is first reached at 1.60 eV across c and 1.85 eV along c.", "Up to 8 eV, the mean ε₂, smoothed, has peaks of 12 at 2.2 eV, 16 at 3.4 eV and 16 at 4.9 eV.", "Light of 589 nm lies above the direct gap, so the index there is the real part of a complex one, which we haven't tested and which can change fast with the wavelength. The mean index doesn't rise from 656 nm to 486, where it is 4.78 and 4.10, so it has no Abbe number.", "Sunlight (AM1.5G) offers 45.1 mA/cm² above the band gap of 1.06 eV, of which a film 500 nm thick on a mirror, with no reflection at its front, absorbs 27.8. With only the radiative loss of a perfect absorber with that gap, a film's efficiency would be 19.4%.", "Spin–orbit coupling, which is left out, narrows the least direct gap by 0.19 eV, and may move the onsets by as much."]}, "run_times": {"this_property": ["HSE06 single point with band energies (6 atoms, 128 k-points, bands at 4 k-points): 33 s on 16 vCPUs (AMD EPYC).", "HSE06 single point (6 atoms, 128 k-points): 28 s on 16 vCPUs (AMD EPYC).", "r²SCAN+rVV10 single point with independent-particle optics, 2 runs (6 atoms, 300 k-points): 24 s (1 k-point for the optics, 20 empty bands) and 5.0 min (37 empty bands) on 4 vCPUs (AMD EPYC).", "Together these used 38 vCPU-minutes."]}}